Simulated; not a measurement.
{"formula": "Bi3ScMo2O12", "space_group": "C2/c", "property": "dielectric response", "method": {"name": "r²SCAN perturbation theory, at 0 K", "program": "dft", "known_error": "In our tests of r²SCAN on salts of Pb or Bi, without spin–orbit coupling, the static permittivity was typically 17% from the measured one and up to 68% (12 crystals), and no electronic permittivity under 10 was compared with a measurement."}, "notes": ["The indices and the reflectance, at normal incidence, hold well below the gap and above the vibrations, and the polarisability is by Clausius and Mossotti's relation. A single permittivity is a mean over directions, and the single index and the reflectance follow from the mean electronic permittivity. The principal indices are listed lowest first, and the birefringence is their spread.", "Tensors have x along a and y in the plane of a and b, and a Born tensor is that of the atom at its site's listed position, with a row for each direction of the field. An element's sites are numbered in the structure's order.", "The listed frequencies are harmonic, at Γ and transverse, with each degenerate set given once. Stability away from Γ wasn't calculated.", "The remaining notes are on the crystal's structure and ground state.", "With spin–orbit coupling a gap in r²SCAN is usually too narrow, so it needn't be nearer the real one than the gap without."], "caution": "Some of these results are doubtful; see the notes after them.", "structure": {"cell": {"a": 17.03, "b": 11.61, "c": 5.316, "beta": 104.54}, "sites": [["Bi", "4e", 0, 0.1621, 0.25], ["Bi", "8f", 0.1542, 0.3823, 0.4339], ["Sc", "4e", 0, 0.5897, 0.25], ["Mo", "8f", 0.1695, 0.1271, 0.9302], ["O", "8f", 0.0487, 0.2945, 0.53], ["O", "8f", 0.0822, 0.4764, 0.0843], ["O", "8f", 0.097, 0.0422, 0.7222], ["O", "8f", 0.1174, 0.2145, 0.1233], ["O", "8f", 0.216, 0.2129, 0.7356], ["O", "8f", 0.2488, 0.0451, 0.1346]], "relaxed_in": "r²SCAN", "starting_structure": "a calculated one from the Materials Project"}, "values": {"static_permittivity": 25.1, "electronic_permittivity": 5.08, "ionic_permittivity": 20.0, "refractive_index": 2.25, "principal_refractive_indices": [2.218, 2.257, 2.288], "birefringence": 0.07, "reflectance_below_the_gap": 0.149, "electronic_polarisability_Å3_per_formula_unit": 35.0, "static_permittivity_tensor": [[26.1, 0, 2.4], [0, 23.5, 0], [2.4, 0, 25.8]], "electronic_permittivity_tensor": [[5.22, 0, -0.04], [0, 4.92, 0], [-0.04, 0, 5.11]], "born_charges_e": [{"site": "Bi1", "mean": 4.71, "tensor": [[5.69, 0, 0.35], [0, 4.34, 0], [-0.05, 0, 4.09]]}, {"site": "Bi2", "mean": 4.9, "tensor": [[4.75, 0.19, -0.2], [-0.07, 5.18, -0.63], [0.44, 0.2, 4.78]]}, {"site": "Sc", "mean": 3.95, "tensor": [[4.08, 0, -0.4], [0, 3.19, 0], [-0.51, 0, 4.57]]}, {"site": "Mo", "mean": 5.12, "tensor": [[5.2, -0.46, -0.12], [-0.23, 4.96, -0.1], [-0.44, -0.24, 5.19]]}, {"site": "O1", "mean": -2.59, "tensor": [[-2.86, -0.51, 0.3], [-0.46, -2.7, -0.83], [0.3, -1.16, -2.21]]}, {"site": "O2", "mean": -2.71, "tensor": [[-2.31, -0.15, -0.28], [-0.16, -2.45, 0.54], [-0.38, 0.75, -3.37]]}, {"site": "O3", "mean": -1.89, "tensor": [[-1.63, -0.81, -0.9], [-0.71, -2.04, -0.72], [-0.92, -0.81, -1.99]]}, {"site": "O4", "mean": -2.67, "tensor": [[-3.52, 0.9, 1.67], [0.96, -2.28, -1.23], [1.45, -1.22, -2.22]]}, {"site": "O5", "mean": -2.14, "tensor": [[-2.13, -0.68, 0.86], [-0.64, -2.26, 1.06], [1.04, 1.26, -2.03]]}, {"site": "O6", "mean": -2.34, "tensor": [[-2.4, 1.2, -1.32], [1.24, -2.17, 0.78], [-1.21, 0.7, -2.46]]}], "infrared_active_frequencies_cm-1": [64, 70, 72, 75, 86, 92, 93, 102, 105, 118, 118, 129, 131, 154, 167, 171, 188, 197, 200, 215, 221, 254, 255, 277, 285, 296, 299, 305, 316, 339, 343, 351, 363, 377, 382, 392, 398, 446, 453, 456, 498, 562, 592, 718, 747, 773, 809, 819, 843, 900, 910], "permittivity_that_each_adds": [3.25, 1.32, 0.23, 1.31, 2.46, 0.68, 0.01, 1.63, 0.25, 0.64, 0.25, 0.72, 0.1, 1.02, 0.15, 0.13, 0.03, 0.29, 0.04, 0.01, 0.27, 0.39, 0.43, 0.01, 0.06, 0.02, 0.41, 0.03, 0.36, 0.0, 0.02, 0.05, 0.0, 0.23, 0.04, 0.08, 0.64, 0.01, 0.62, 0.55, 0.28, 0.01, 0.07, 0.43, 0.05, 0.09, 0.1, 0.14, 0.09, 0.02, 0.0], "other_optical_frequencies_cm-1": [47, 65, 68, 74, 77, 84, 88, 89, 97, 103, 111, 115, 120, 130, 137, 155, 160, 176, 198, 203, 205, 212, 240, 250, 251, 291, 300, 301, 308, 319, 328, 344, 350, 358, 362, 367, 370, 381, 393, 394, 429, 432, 489, 503, 556, 616, 692, 731, 779, 780, 836, 879, 907, 907], "highest_polar_longitudinal_frequency_cm-1": 919}, "ground_state": {"method": "r²SCAN", "program": "dft", "energy_above_hull_meV_per_atom": 0, "magnetic_order": "none"}, "notes_on_the_results": {"notes": ["The k-mesh may be coarse for the vibrations. It wasn't refined further, since a small error in their forces would change the static permittivity by under 4%.", "Of the 20.0 that the ions add to the mean permittivity, 3.25 comes from the vibration at 64 cm⁻¹ (kinetic energy 50% Bi, 28% O and 22% Mo), 2.46 from that at 86 cm⁻¹ (47% Bi, 30% Mo and 23% O) and 1.63 from that at 102 cm⁻¹ (73% O, 15% Bi and 11% Mo). The polar vibrations' mean frequency, weighted by what each adds and taken over inverse squares, is 97 cm⁻¹.", "The lowest optical vibration's kinetic energy is 92% Bi, and the highest one's 96% O.", "The structure's symmetry forbids piezoelectricity.", "The remaining notes are on the crystal's structure and ground state.", "The ground state's band edges weren't searched for again with spin–orbit coupling, so its gap with that may be too wide.", "Without spin–orbit coupling, a wide gap in r²SCAN of an oxide of Bi is typically within about 10% of the measured edge of absorption."]}, "run_times": {"this_property": ["r²SCAN DFPT Γ-point phonons, permittivity and Born charges with their ground state (36 atoms, 24 k-points, further k-points of its own for the field's response): 4.6 min on 16 vCPUs (Intel Xeon)."]}}